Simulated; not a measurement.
{"formula": "BiMoO4", "space_group": "Pnc2", "property": "dielectric response", "method": {"name": "r²SCAN+U (U = 2.7 eV on Mo) finite displacements for the vibrations and the Born charges, by forces and Berry phases, and HSE06 perturbation theory for the electronic permittivity, at 0 K, in its magnetic order and averaged over that order's domains", "program": "dft", "known_error": "In our tests of this method on magnetic insulators in which HSE06 gave a value, most of them with a U, the electronic permittivity was typically 5% from the measured one (12 crystals, whose mean errors reached 10%), and the static one typically 7% (15, many measured at room temperature, whose mean errors reached 21%), but no tested crystal had a moment on a 4d or 5d metal."}, "notes": ["Perturbation theory here doesn't take r²SCAN with spin, so the electronic permittivity is HSE06's, on the same structure.", "r²SCAN can greatly overstate the polar distortion of a salt of Pb or Bi, and the frequencies and the static permittivity may then be well off.", "The indices and the reflectance, at normal incidence, hold well below the gap and above the vibrations, and the polarisability is by Clausius and Mossotti's relation. A single permittivity is a mean over directions, and the single index and the reflectance follow from the mean electronic permittivity. The principal indices are listed lowest first, and the birefringence is their spread.", "Tensors have x along a and y in the plane of a and b, and a Born tensor is that of the atom at its site's listed position, with a row for each direction of the field. An element's sites are numbered in the structure's order.", "The listed frequencies are harmonic, at Γ and transverse, with each degenerate set given once. Stability away from Γ wasn't calculated.", "The static permittivity is for a cell that keeps its shape, so it leaves out any part from a piezoelectric strain.", "The values leave out spin–orbit coupling.", "The remaining notes are on the crystal's structure and ground state.", "The gap in r²SCAN+U may be too narrow, but a U on Mo or W can also open a gap in a crystal that is really a metal.", "r²SCAN+U can choose the wrong magnetic order, or give one to a crystal that really has none.", "A U can give moments to a compound with one d electron that really has none, as it does the metal SrVO₃, and VO₂, whose ions really pair."], "caution": "Some of these results are doubtful; see the notes after them.", "structure": {"cell": {"a": 5.202, "b": 5.437, "c": 5.565}, "sites": [["Bi", "2a", 0, 0, 0], ["Mo", "2b", 0.5, 0, 0.442], ["O", "4c", 0.2126, 0.1602, 0.3287], ["O", "4c", 0.3231, 0.7165, 0.1565]], "relaxed_in": "r²SCAN+U (U = 2.7 eV on Mo)", "starting_structure": "a calculated one from the Alexandria database"}, "values": {"static_permittivity": 61.9, "electronic_permittivity": 6.82, "ionic_permittivity": 55.1, "refractive_index": 2.61, "principal_refractive_indices": [2.482, 2.599, 2.748], "birefringence": 0.266, "reflectance_below_the_gap": 0.199, "electronic_polarisability_Å3_per_formula_unit": 12.4, "static_permittivity_tensor": [[56.7, 0, 0], [0, 102, 0], [0, 0, 26.8]], "electronic_permittivity_tensor": [[7.55, 0, 0], [0, 6.76, 0], [0, 0, 6.16]], "born_charges_e": [{"site": "Bi", "mean": 5.45, "tensor": [[5.79, 0.89, 0], [-0.09, 5.67, 0], [0, 0, 4.89]]}, {"site": "Mo", "mean": 6.49, "tensor": [[7.41, -0.2, 0], [-0.03, 6.07, 0], [0, 0, 5.98]]}, {"site": "O1", "mean": -3.06, "tensor": [[-4.0, 1.57, -1.34], [1.51, -2.78, -0.29], [-1.03, -0.3, -2.39]]}, {"site": "O2", "mean": -2.91, "tensor": [[-2.6, 1.05, 0.58], [1.14, -3.09, -0.97], [0.78, -1.11, -3.04]]}], "infrared_active_frequencies_cm-1": [38, 63, 87, 101, 131, 133, 161, 170, 185, 211, 251, 271, 280, 308, 321, 345, 386, 392, 396, 528, 538, 550, 590, 634, 768], "permittivity_that_each_adds": [22.3, 4.49, 0.44, 0.62, 4.32, 7.48, 0.16, 2.66, 2.0, 0.58, 0.13, 1.15, 0.34, 2.7, 0.09, 2.09, 0.01, 0.06, 0.02, 0.5, 0.71, 1.3, 0.75, 0.11, 0.02], "other_optical_frequencies_cm-1": [105, 168, 235, 327, 403, 489, 584, 764], "highest_polar_longitudinal_frequency_cm-1": 795}, "ground_state": {"method": "r²SCAN+U", "program": "dft", "energy_above_hull_meV_per_atom": 75, "magnetic_order": "antiferromagnetic"}, "notes_on_the_results": {"notes": ["Of the 55.1 that the ions add to the mean permittivity, 22.3 comes from the vibration at 38 cm⁻¹ (kinetic energy 88% Bi), 7.48 from that at 133 cm⁻¹ (44% O, 42% Bi and 14% Mo) and 4.49 from that at 63 cm⁻¹ (78% Bi and 13% Mo). The polar vibrations' mean frequency, weighted by what each adds and taken over inverse squares, is 56 cm⁻¹.", "The lowest optical vibration's kinetic energy is 88% Bi, and the highest one's 99% O.", "Where the gap without exact exchange is narrow or closed, as it is here, HSE06's electronic permittivity can be far off.", "For comparison, the crystal was relaxed again and calculated wholly in PBEsol, with a U of 4.38 eV on Mo. Its volume there is 1.7% smaller. Its gap on the k-mesh is then 0.96 eV. That gives a mean electronic permittivity of 8.14 and a static one of 61.4, with the lowest vibration at 38 cm⁻¹. That relaxation, and any run in PBEsol with phonons or Berry phases, count in this record's times, but not in its values.", "The remaining notes are on the crystal's structure and ground state.", "In its magnetic order, a distortion strains the crystal by up to 0.2% and shifts atoms by up to 0.01 Å, which is averaged out in the structure that is given."]}, "run_times": {"this_property": ["r²SCAN+U finite-difference Γ-point phonons with their ground state, 2 runs (24 atoms, spin-polarised): 7.5 min (64 k-points) and 83 min (294 k-points) on 16 vCPUs.", "r²SCAN+U single point with Berry-phase polarisation, 37 runs (24 atoms, 196 k-points, spin-polarised): 38 s to 2.9 min each on 16 vCPUs, summing to 56 min.", "HSE06 single point (24 atoms, 24 k-points, spin-polarised): 3.6 min on 16 vCPUs (AMD EPYC).", "HSE06 DFPT permittivity and Born charges with their ground state (24 atoms, 24 k-points, further k-points of its own for the field's response, spin-polarised): 6.5 min on 32 vCPUs (AMD EPYC).", "PBEsol+U single point, 4 runs (24 atoms, spin-polarised): from 13 s (16 k-points, light settings) to 26 s (36 k-points) on 4 vCPUs (AMD EPYC), summing to 75 s.", "PBEsol+U single point (24 atoms, 128 k-points, spin-polarised): 31 s on 16 vCPUs (AMD EPYC).", "PBEsol+U search for the lowest filling of the orbitals, 2 runs (24 atoms, 8 k-points, spin-polarised, light settings): 18 to 72 s each on 4 vCPUs (AMD EPYC).", "PBEsol+U relaxation (24 atoms, 64 k-points, spin-polarised, 7 steps): 31 s on 16 vCPUs (AMD EPYC).", "PBEsol+U single point with band energies, 2 runs (24 atoms, 128 k-points, spin-polarised): 27 s (bands at 30 k-points) and 63 s (bands at 149 k-points) on 16 vCPUs (AMD EPYC).", "PBEsol+U DFPT Γ-point phonons, permittivity and Born charges with their ground state (24 atoms, 72 k-points, further k-points of its own for the field's response, spin-polarised): 5.7 min on 16 vCPUs (Intel Xeon).", "PBEsol+U DFPT Γ-point phonons with their ground state (24 atoms, 294 k-points, spin-polarised): 24 min on 16 vCPUs (Intel Xeon).", "Together these used 52 vCPU-hours."]}}